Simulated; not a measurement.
{"formula": "Cs2KRuCl6", "space_group": "Fm-3m", "property": "magnetic ground state among collinear orders", "method": {"name": "r²SCAN+rVV10", "program": "dft", "known_error": "On insulators without a U in our tests, it told rightly whether a magnet has a net moment or is an antiferromagnet in 124 of 135, missed measured ordered moments by 0.4 μB on average, and gave an order to 9 of 22 that really have none. Its competing phases and elements may have used any of our builds. Put on one zero, their energies agreed within 0.13 meV per atom in nine of ten, but about one magnetic run in fifty ended in another state."}, "notes": ["The moments are spins alone, and a site's is that within a sphere whose radius is about 0.4 of its atom's shortest bond. That holds only a third to three quarters of a 4d or 5d ion's spin.", "Without a U, the gap in r²SCAN+rVV10 of a compound with moments on an open d shell can be several times too narrow."], "caution": "Some of these results are doubtful; see the notes after them.", "structure": {"cell": {"a": 10.57}, "sites": [["Cs", "8c", 0.25, 0.25, 0.25], ["K", "4a", 0, 0, 0], ["Ru", "4b", 0.5, 0.5, 0.5], ["Cl", "24e", 0.2761, 0, 0]], "relaxed_in": "r²SCAN+rVV10", "starting_structure": "a calculated one from the Alexandria database"}, "values": {"magnetic_order": "ferromagnetic", "kind_of_order_is_decided_in_this_method": false, "net_moment_μB_per_formula_unit": 1.0, "magnetisation_T": 0.039, "site_moments_μB": {"Ru": 0.74}, "list_of_orders_from_another_structure_or_filling": [{"order": "spins opposed in 7/12 of the Ru–Ru pairs at 7.46 Å", "energy_meV_per_magnetic_atom": -163}, {"order": "spins opposed in half of the Ru–Ru pairs at 7.46 Å", "energy_meV_per_magnetic_atom": -163}, {"order": "spins opposed in 2/3 of the Ru–Ru pairs at 7.46 Å", "energy_meV_per_magnetic_atom": -136}, {"order": "parallel spins", "energy_meV_per_magnetic_atom": 0}]}, "ground_state": {"method": "r²SCAN+rVV10", "program": "dft", "energy_above_hull_meV_per_atom": 11}, "notes_on_the_results": {"notes": ["Opposed spins lay about as low or lower in the rougher runs, and that order may not have been relaxed in the structure by which parallel spins then gained, so the kind of order isn't decided.", "By their coarse meshes of k-points, the list's energies can be several meV off.", "This is the lowest state found from nine collinear starts. The list's distances and energies, per Ru, are from rougher runs with fewer k-points, on the structure to which parallel spins first relaxed. With the two compared states relaxed and with the full k-points, the best other state lies 2.3 meV per Ru higher. The list leaves out the state without moments, which lies at +167. In the list, the state at 0 is a metal.", "Parallel spins gain 166 meV per Ru on leaving the crystal's symmetry, under which the electrons share a degenerate level's orbitals equally. That comes from filling some of those orbitals rather than others, together with the distortion, and mostly from the filling if the atoms hardly move.", "A distortion to a lower symmetry shifts atoms by up to 0.01 Å, which is averaged out in the structure that is given.", "The list is from before parallel spins gained 166 meV per Ru, so its differences hold much of that gain, and aren't couplings of the spins.", "The ground state leaves out spin–orbit coupling, which is strong on Ru, and can change or remove the moments, and with them the order and any gap."]}}